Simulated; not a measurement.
{"formula": "CrMn2AlB4", "space_group": "Pmmm", "property": "magnetic moments under pressure", "method": {"name": "r²SCAN, from cells of slightly less and more volume with the shape and atoms relaxed, at 0 K", "program": "dft", "known_error": "In our tests of r²SCAN on three strongly magnetic metals, the net moment's fall with pressure was within 12% of the measured one in two of them, but three times too small in YFe₂, and in 29 crystals whose d ln m/d ln V was 1 or more, another meta-GGA found no magnetic order in half, and typically differed by a factor of two in the rest."}, "notes": ["r²SCAN can give V, Cr or Mn moments that are too large, or that the real metal lacks, and may then make it far too soft. In one test, on ten metals in which a third or more of the atoms were of those elements and had at least 1 μB, three bulk moduli were 24 to 43% below the measured ones, and the rest within 18%.", "The remaining notes are on the crystal's structure and ground state.", "r²SCAN can give a metal moments that are too large, or that the real one lacks, and can choose the wrong order."], "structure": {"cell": {"a": 2.968, "b": 2.982, "c": 8.119}, "sites": [["Cr", "1a", 0, 0, 0], ["Mn", "2r", 0, 0.5, 0.3029], ["Al", "1d", 0.5, 0, 0.5], ["B", "2s", 0.5, 0, 0.2185], ["B", "2t", 0.5, 0.5, 0.1071]], "relaxed_in": "r²SCAN", "starting_structure": "a calculated one, made by putting other elements into a structure from the Materials Project or the Crystallography Open Database and relaxing it with the learned potential PET-OMat"}, "values": {"log_moment_slope_with_log_volume": 2.22, "hydrostatic_bulk_modulus_GPa": 146}, "ground_state": {"method": "r²SCAN", "program": "dft", "energy_above_hull_meV_per_atom": 0, "magnetic_order": "antiferromagnetic"}, "notes_on_the_results": {"notes": ["With 2% less and more volume (steps of 0.02 in ln V), and the shape and atoms relaxed, in the same magnetic order, the pressure changes by +2.99 and −2.86 GPa, which is a bulk modulus of 146 GPa. Each 1% of volume changes a by 0.57%, b by 0.21% and c by 0.22%.", "The integral of the spin density's size, which is 1.03 μB per atom, changes by −4.70% when squeezed and by +4.19% when stretched, so d ln m/d ln V is 2.22."]}, "run_times": {"this_property": ["r²SCAN relaxation in a fixed cell, 8 runs (16 atoms, 576 k-points, spin-polarised): from 18 s (1 step) to 39 s (4 steps) on 16 vCPUs (AMD EPYC), summing to 3.8 min."]}}